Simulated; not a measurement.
{"formula": "Tl2PbOsO6", "space_group": "R-3", "property": "elastic stiffness", "method": {"name": "r²SCAN, from the stresses under strains of about 1% with the atoms relaxed, at 0 K", "program": "our DFT code", "known_error": "In our tests of r²SCAN on semiconductors and insulators without moments, the bulk modulus was typically 6% from the measured one (167 crystals), and the shear modulus 4%, mostly too high (57). The strained cells have tetrahedra with Blöchl's correction."}, "notes": ["The constants are the independent ones, in Voigt's notation, with x along a and y in the plane of a and b.", "The values leave out spin–orbit coupling.", "The remaining notes are on the crystal's structure and ground state.", "The ground state's two gaps alone don't show whether spin–orbit coupling has inverted the bands.", "With spin–orbit coupling a gap in r²SCAN is usually too narrow, unless the bands are inverted, so it needn't be nearer the real one than the gap without."], "caution": "The crystal's structure or ground state is in some doubt; see the notes after the results.", "values": {"bulk_modulus_GPa": null, "shear_modulus_GPa": null, "young_modulus_GPa": null, "poisson_ratio": null, "elastically_stable": false, "elastic_constants_GPa": {"C11": 91.6, "C12": 79.8, "C13": 47.3, "C33": 71.4, "C44": 11.8, "C14": -7.2, "C15": 15.7}, "density_g_per_cm3": 9.72}, "structure": {"cell": {"a": 6.188, "c": 13.946}, "sites": [["Tl", "6c", 0, 0, 0.2524], ["Pb", "3a", 0, 0, 0], ["Os", "3b", 0, 0, 0.5], ["O", "18f", 0.0657, 0.4535, 0.2445]], "relaxed_in": "r²SCAN", "starting_structure": "a calculated one, made by putting other elements into a structure from the Materials Project or the Crystallography Open Database and relaxing it with the learned potential PET-OMat"}, "ground_state": {"method": "r²SCAN", "program": "our DFT code", "energy_above_hull_meV_per_atom": 55, "magnetic_order": "none"}, "repeats": [{"of": "small strains", "report": ["Where the record gives no value, any figure that this repeat has for it isn't a value either.", "VASP relaxed and strained the crystal again, in r²SCAN.", "Elastic constants in GPa (atoms relaxed under strains of about 1%, x along a and y in the plane of a and b): C₁₁ = 94.4, C₁₂ = 78.2, C₁₃ = 46.9, C₃₃ = 71.1, C₄₄ = 11.9, C₁₄ = −7.2, C₁₅ = 14.9.", "The crystal is mechanically unstable, and has no moduli: a strain in the proportions ε₄ = 0.8, ε₅ = 0.4, ε₆ = 1 lowers its energy."], "run_times": {"this_calculation": ["The learned potential PET-OMat, finite-difference Hessian to precondition DFT's relaxation, 5 runs (10 atoms): 9 to 12 s each on 4 vCPUs (AMD EPYC), summing to 55 s."]}}], "notes_on_the_results": {"notes": ["The crystal is mechanically unstable, and has no moduli: a strain in the proportions ε₄ = 0.8, ε₅ = 0.4, ε₆ = 1 lowers its energy.", "The remaining notes are on the crystal's structure and ground state.", "In r²SCAN, a gap as narrow as this crystal's is often half the real one, or less."]}, "run_times": {"this_property": ["Our DFT code, r²SCAN relaxation in a fixed cell for the elastic constants, 5 runs (10 atoms, 12×12×12 k-mesh): from 18 s (2 steps) to 3.2 min (5 steps) on 16 vCPUs (Intel Xeon), summing to 7.4 min.", "Our DFT code, r²SCAN single point for the elastic constants (10 atoms, 12×12×12 k-mesh): 21 s on 16 vCPUs (Intel Xeon).", "Together these used 2.1 vCPU-hours."]}}